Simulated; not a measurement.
{"formula": "Mn(SeO3)2", "space_group": "P2_1/c", "property": "a calculation that gave no result", "of": {"calculation": "magnetocrystalline anisotropy", "settings": {"functional": "r2SCAN", "self-consistent": false}}, "method": {"name": "magnetocrystalline anisotropy, for the crystal as relaxed in r²SCAN+U (U = 1.7 eV on Mn)", "program": "dft"}, "notes": ["The remaining notes are on the crystal's structure and ground state.", "In our tests on oxides, the gap in r²SCAN with a U missed measured ones by 0.5 eV on average, and was about as often too wide as too narrow.", "r²SCAN+U can choose the wrong magnetic order, or give one to a crystal that really has none."], "structure": {"cell": {"a": 5.076, "b": 6.805, "c": 8.816, "beta": 124.25}, "sites": [["Mn", "2a", 0, 0, 0], ["Se", "4e", 0.3132, 0.1735, 0.7993], ["O", "4e", 0.1948, 0.086, 0.2452], ["O", "4e", 0.2863, 0.7175, 0.5857], ["O", "4e", 0.2923, 0.1605, 0.9882]], "relaxed_in": "r²SCAN+U (U = 1.7 eV on Mn)", "starting_structure": "a calculated one from the Materials Project"}, "ground_state": {"method": "r²SCAN+U", "program": "dft", "energy_above_hull_meV_per_atom": 0, "magnetic_order": "ferromagnetic"}, "notes_on_the_results": {"notes": ["The anisotropy is not settled, since second variation comes out unstable, and self-consistent runs alone aren't made for an order of so low a symmetry. The finest k-mesh has 40 points, with a smearing of 0.05 eV. An unstable response may be the method's fault, or the calculated collinear order may be no minimum."]}, "run_times": {"this_calculation": ["r²SCAN single point with force-theorem magnetic anisotropy, stopped by an error, 3 runs (18 atoms, 40 k-points, spin-polarised): 29 to 43 s each on 16 vCPUs, summing to 1.9 min.", "r²SCAN single point (18 atoms, 40 k-points, spin-polarised): 26 s on 4 vCPUs (AMD EPYC).", "pymatgen, Ewald sums of magnetic dipoles: 1 s on 4 vCPUs (AMD EPYC).", "Together these used 32 vCPU-minutes."]}}